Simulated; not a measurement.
{"formula": "CaRh2Bi2", "space_group": "P2_1/m", "property": "plasma frequency and Fermi velocity", "method": {"name": "r²SCAN", "program": "The DFT code and BoltzTraP2 26.3.1", "known_error": "In our tests on 28 metals, its plasma frequencies missed the measured ones by 13% in the median and were mostly too high, most of all in the magnets Fe and FeSn, at 1.7 and 2.6 times the measured."}, "notes": ["BoltzTraP2 interpolated the bands from 1899 irreducible k-points. The sums over the Fermi surface are at 300 K, without spin–orbit coupling. The plasma frequency is Drude's, unscreened. All electrons are taken to have one mean free path λ, which isn't calculated. Correlations that make electrons heavier are left out."], "values": {"plasma_frequency_eV": 3.49, "rms_fermi_velocity_1e5_m_per_s": 4.26, "resistivity_times_mean_free_path_1e-16_ohm_m2": 18.5, "lowest_plasma_frequency_eV": 2.22, "highest_plasma_frequency_eV": 4.26, "resistivity_times_mean_free_path_along_best_axis_1e-16_ohm_m2": 13.0, "resistivity_times_mean_free_path_along_worst_axis_1e-16_ohm_m2": 42.6}, "structure": {"cell": {"a": 4.929, "b": 4.654, "c": 10.307, "beta": 96.6}, "sites": [["Ca", "2e", 0.2449, 0.25, 0.2638], ["Rh", "2e", 0.2131, 0.25, 0.873], ["Rh", "2e", 0.6734, 0.25, 0.4975], ["Bi", "2e", 0.2081, 0.25, 0.6159], ["Bi", "2e", 0.7429, 0.25, 0.99]], "relaxed_in": "r²SCAN", "starting_structure": "a calculated one from the Alexandria database"}, "ground_state": {"method": "r²SCAN", "program": "dft", "energy_above_hull_meV_per_atom": 103, "magnetic_order": "none"}, "notes_on_the_results": {"notes": ["The plasma frequency is 4.26 eV along b, 3.66 at 3° from a and 2.22 at 3° from the normal to the ab plane, with a root mean square of 3.49. On their own k-mesh, these sums have 0.60 states per eV and atom at the Fermi level.", "The resistivity times λ is 13.0 × 10⁻¹⁶ Ω m² along b, 16.1 at 2° from a and 42.6 at 2° from the normal to the ab plane, with a harmonic mean of 18.5."]}, "run_times": {"this_property": ["r²SCAN single point with band energies, 8 runs (10 atoms, 196 k-points): from 18 s (bands at 102 k-points) to 69 s (bands at 689 k-points) on 16 vCPUs, summing to 5.1 min.", "BoltzTraP2, band interpolation and Boltzmann transport, 4 runs (10 atoms, 8 bands): from 3 s (102 irreducible k-points) to 16 s (1,899 irreducible k-points) on 4 vCPUs (Intel Xeon), summing to 28 s.", "Together these used 83 vCPU-minutes."]}}